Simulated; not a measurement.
{"formula": "Cs2Pd3Se4", "space_group": "Fmmm", "property": "refractive index and optical absorption", "method": {"name": "r²SCAN+rVV10 by independent particles, moved to HSE06's gap, without excitons, local fields, phonons or spin–orbit coupling", "program": "dft", "known_error": "In our tests on 54 crystals with direct gaps over 1.2 eV, it missed the refractive index measured below the gap by 3% on average, while Abbe numbers were about a quarter too high, and absorption near the edge was often only half the measured."}, "notes": ["The onsets share the error of HSE06's gap. In our tests on nine compounds of Pd, Pt or Ir without moments, none an oxide, fluoride or chloride, HSE06 missed the measured gap by 0.3 eV on average, either way.", "Coordinates of k are in the reciprocal axes of the conventional cell.", "The remaining notes are on the crystal's structure and ground state.", "The gap in r²SCAN+rVV10 is typically 20 to 30% too narrow, by our tests."], "caution": "Some of these results are doubtful; see the notes after them.", "structure": {"cell": {"a": 6.489, "b": 11.108, "c": 14.085}, "sites": [["Cs", "8i", 0, 0, 0.346], ["Pd", "4a", 0, 0, 0], ["Pd", "8e", 0.25, 0.25, 0], ["Se", "16m", 0, 0.1677, 0.1152]], "relaxed_in": "r²SCAN+rVV10", "starting_structure": "a calculated one from the Materials Project"}, "values": {"refractive_index_at_long_wavelengths": 2.67, "electronic_permittivity": 7.11, "refractive_index_at_589_nm": 3.3, "refractive_index_at_589_nm_by_polarisation": {"along a": 3.04, "along b": 3.11, "along c": 3.74}, "birefringence_at_long_wavelengths": 0.046, "birefringence_at_589_nm": 0.703, "abbe_number": null, "onset_of_direct_absorption_at_1_per_μm_eV": 2.08, "onset_above_band_gap_eV": 0.27, "onset_of_direct_absorption_at_10_per_μm_eV": 2.4, "direct_absorption_at_589_nm_per_μm": 3.5, "efficiency_of_an_ideal_solar_cell_0.5_μm_thick_by_direct_absorption_percent": 17.5}, "ground_state": {"method": "r²SCAN+rVV10", "program": "dft", "energy_above_hull_meV_per_atom": 0, "magnetic_order": "none"}, "notes_on_the_results": {"notes": ["Every transition is moved up by 0.78 eV, which makes the least direct gap 2.08 eV, as in HSE06. The band gap in HSE06 is 1.81 eV, and without phonons nothing is absorbed between the two.", "The transition across r²SCAN+rVV10's least direct gap, at a point near k = (0, 0.86, 1), is weak: its Kane energy 2|p|²/m is 0.52 eV, as a mean over polarisations (0.00 along a, 0.00 along b and 1.6 along c). The first transition at that point whose mean Kane energy is 1 eV or more lies 0.79 eV higher.", "Some polarisation reaches 1 per μm at 2.08 eV, and at 2.54 eV all of them do, a spread of 0.46 eV. By axis, it is first reached at 2.54 eV along a, 2.22 eV along b and 2.08 eV along c.", "Up to 9 eV, the mean ε₂, smoothed, has peaks of 4.9 at 2.6 eV, 12 at 3.1 eV and 7.4 at 5.5 eV.", "Light of 589 nm lies above the direct gap, so the index there is the real part of a complex one, which we haven't tested and which can change fast with the wavelength. The mean index rises by 0.2665 from 656 to 486 nm, for an Abbe number of 8.6, which doesn't count, since the crystal absorbs at or near those wavelengths.", "Sunlight (AM1.5G) offers 19.3 mA/cm² above the band gap of 1.81 eV, of which a film 500 nm thick on a mirror, with no reflection at its front, absorbs 12.7 by direct transitions. With only the radiative loss of a perfect absorber with that gap, a film's efficiency would be 17.5%.", "The remaining notes are on the crystal's structure and ground state.", "An estimate puts this formula's other structure higher. It rests on a stored DFT result in the DFT code's r²SCAN, shifted by a fit to the scale of the DFT code's r²SCAN+rVV10. Only the shift depends on a structure that a learned potential relaxed."]}, "run_times": {"this_property": ["HSE06 single point with band energies, 2 runs (9 atoms, 63 k-points): 21 s (bands at 1 k-point) and 22 s (bands at 8 k-points) on 16 vCPUs (AMD EPYC).", "r²SCAN+rVV10 single point with independent-particle optics, 2 runs (9 atoms, 60 k-points): 25 s (1 k-point for the optics, 30 empty bands) and 4.5 min (61 empty bands) on 4 vCPUs (AMD EPYC).", "Together these used 31 vCPU-minutes."]}}